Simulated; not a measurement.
{"formula": "CsSnI3", "space_group": "Pnma", "property": "the band gap in the modified Becke–Johnson potential, a semilocal stand-in for a hybrid", "method": {"name": "the mBJ potential, starting from the crystal as relaxed in r²SCAN+rVV10", "program": "VASP 6.6.1", "run_in": "mBJ", "in_general": "Tran and Blaha's potential (2009) is made for gaps. It is self-consistent on the ground state's structure and magnetic order, without spin–orbit coupling. In our tests against measured gaps, it erred by 0.2 eV without bias for 29 common s–p semiconductors, where r²SCAN was 0.55 too low. mBJ averaged 0.7 too low for wide-gap insulators, 0.4 for empty d shells and 1.3 for copper(I). Open d shells can be far off. VASP gives the potential and its levels, and our own scripts find the band edges.", "caveats": ["The authors of mBJ fitted its two parameters to the measured band gaps of 23 solids, and this crystal may have been among them.", "Two forms have this group. This is the yellow one, and the black perovskite is calculated apart."]}, "values": {"band_gap_in_mBJ_in_eV": 2.58, "excess_of_the_least_direct_gap_over_the_band_gap_in_mBJ_in_eV": 0.06}, "structure": {"cell": {"a": 10.393, "b": 4.711, "c": 17.707}, "sites": [["Cs", "4c", 0.0856, 0.25, 0.1694], ["Sn", "4c", 0.3442, 0.25, 0.9383], ["I", "4c", 0.204, 0.25, 0.791], ["I", "4c", 0.3349, 0.25, 0.4993], ["I", "4c", 0.4678, 0.25, 0.1183]], "relaxed_in": "r²SCAN+rVV10", "starting_structure": "a measured one from the Crystallography Open Database"}, "notes_on_the_results": {"notes": ["Band gap in mBJ, by VASP, on the structure that r²SCAN+rVV10 gave: 2.58 eV, indirect, from a point near k = (0, 0.17, 0) to a point near k = (0.44, 0, 0). The least direct gap is 2.64 eV, at a point near k = (0.35, 0, 0). Here k is in the reciprocal axes of the conventional cell.", "The potential's strength c, which follows from the cell's mean of |∇ρ|/ρ, is 1.25. Becke and Johnson's own potential has c = 1.", "Band gap in r²SCAN+rVV10 itself, by our DFT code in the ground state: 2.30 eV, indirect, from a point near k = (0, 0.17, 0) to a point near k = (0.46, 0, 0)."]}, "run_times": {"this_calculation": ["VASP, mBJ ground state and band-edge search (20 atoms, 12 k-points): 12 min on 16 vCPUs (Intel Xeon)."]}}